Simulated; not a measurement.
{"formula": "La3TaO7", "space_group": "Cmcm", "property": "barrier to an ion's migration", "of": {"ion": "La", "charge": 3, "mechanism": "vacancy", "path": "the easiest"}, "method": {"name": "HSE06 in a supercell, on paths from nudged elastic bands in the learned potential PET-MAD", "program": "The DFT code, with UPET 0.3.1 and ASE 3.30 for the paths", "known_error": "In our tests on 21 barriers of charged defects in insulators, nearly all of them vacancies, HSE06 missed the measured one by 0.16 eV on average and was too low in 17, where r²SCAN missed by 0.13 eV; none of those had a charge of over 2, for which supercells err more."}, "notes": ["The barrier is the least energy, above the lowest form of one isolated vacancy, at which the hops that were found join into an endless path. The energy to make the vacancy, its binding to other defects, and zero-point motion are left out.", "The supercell has 88 atoms and repeats every 10.9 Å, with the crystal's lattice held. The vacancy is made by removing La³⁺, against a uniform background charge, so no polaron goes with it. A real vacancy may take a lower charge than that. The lattice is r²SCAN's, and HSE06's own could give another barrier. The potential has no notion of charge, so its own energies may be those of another charge.", "The potential's own values come from structures that the learned potential PET-MAD relaxed and DFT didn't. The potential was trained on r²SCAN, and has no notion of charge.", "HSE06 samples the supercell's whole zone with one special k-point.", "Within one search, any second potential only recalculates the energies, with no atom moved, and its figures aren't given here.", "An element's sites are numbered in the order in which the structure lists them.", "Fixed settings of the search for hops, unless a run says otherwise: BFGS relaxes the defect's forms to 0.015 eV/Å or for 150 steps, whichever comes first. A band starts with 5 to 9 images between its ends, and has springs of 1 eV/Å² and the improved tangent. FIRE moves it to 0.3 eV/Å or for 25 steps, and then, with its top image climbing and looser limits for the others, to 0.04 eV/Å or for 80 steps. A band that passes a resting place is split there. A top image that hasn't settled is then moved on its own, by BFGS. A hop is given up if its ends relax to other places, if over 0.12 eV/Å is left on its top image, or if an atom jumps over 2.2 Å between images. In a larger cell BFGS relaxes each form and saddle to 0.01 eV/Å or for 110 steps, with a saddle kept from moving along its band. Any band still running 120 minutes into the search is stopped, and so is any relaxation at 180 minutes.", "Fixed settings of DFT's correction of a hop: it takes up to 10 quasi-Newton steps, which start from the potential's force constants and move no atom over 0.2 Å. They end once the next is predicted to change the energy by under 0.02 eV, or 0.06 after the last that is allowed, and that change is added. A saddle whose first forces reach 0.15 eV/Å (rms) is also tested by a step off it, if any step is left. HSE06 takes its own such steps after the semilocal functional's, from that one's geometry and force constants wherever it has settled the cell.", "The values leave out spin–orbit coupling.", "The remaining notes are on the crystal's structure and ground state.", "In a wide-gap oxide of Ti, V, Nb, Ta, Mo or W, the gap in r²SCAN is typically 0 to 15% below the measured edge of absorption, by our tests."], "caution": "Some of these results are doubtful; see the notes after them.", "values": {"barrier_eV": 1.71, "path_crosses_the_crystal": "along c", "hops_calculated_in_DFT": [{"between": "La2 and La2", "length_Å": 3.99, "saddle_above_the_lowest_form_eV": 1.71}, {"between": "La2 and La2", "length_Å": 3.82, "direction": "in the ab plane", "saddle_above_the_lowest_form_eV": 1.9}, {"between": "La1 and La1", "length_Å": 3.89, "direction": "along c", "saddle_above_the_lowest_form_eV": 2.0}], "energy_above_the_lowest_form_eV": {"La1": 0.0, "La2": 0.3}, "neighbours_of_the_moving_ion": {"at_the_limiting_saddle": "5 O at 2.33 to 2.67 Å, 2 more O at 2.90 to 3.07 Å and 2 Ta at 3.46 to 3.74 Å", "nearest_other_atom_there": "O at 3.50 Å", "nearest_O_when_it_is_on_its_lattice_site": "6 at 2.34 to 2.52 Å"}, "by_the_learned_potential_alone": {"barrier_without_size_correction_eV": null, "energies_along_the_limiting_hop_without_size_correction_eV": [0.36, 0.51, 0.6, 1.18, 1.58, 1.12, 0.55, 0.48, 0.34], "limiting_hop_bows_by_Å": 0.2}}, "structure": {"cell": {"a": 11.198, "b": 7.58, "c": 7.778}, "sites": [["La", "4a", 0, 0, 0], ["La", "8g", 0.227, 0.2982, 0.25], ["Ta", "4b", 0, 0.5, 0], ["O", "4c", 0, 0.4375, 0.25], ["O", "8g", 0.1301, 0.0246, 0.25], ["O", "16h", 0.1242, 0.315, 0.533]], "relaxed_in": "r²SCAN", "starting_structure": "a calculated one from the Materials Project"}, "ground_state": {"method": "r²SCAN", "program": "dft", "energy_above_hull_meV_per_atom": 0, "magnetic_order": "none"}, "notes_on_the_results": {"notes": ["As the potential relaxes it in this supercell, without DFT, the vacancy is lowest at La1. It is 0.34 eV higher at La2.", "The barrier isn't corrected for the strain between the defect and its periodic copies, which is often worth 0.1 eV. The potential's correction, from a cell of 264 atoms (15.6 Å), wasn't applied, since its energies, on structures that it relaxed and DFT didn't, shift there against each other by up to 0.76 eV, which is more than strain would explain, so the cell's size may matter more than usual. By a sum over point charges, the charge's interaction with its copies makes the barrier too high by about 1.6 eV divided by the static permittivity, which wasn't calculated.", "For comparison, r²SCAN by the DFT code puts the limiting saddle 1.77 eV above the same form of the vacancy, in the same supercell, where HSE06 has 1.71.", "On the vacancy as r²SCAN had relaxed it, HSE06 found forces of 0.10 eV/Å (rms), and took 1 step, which moved atoms by up to 0.05 Å. On the saddle as r²SCAN had relaxed it, HSE06 found forces of 0.11 eV/Å (rms), and took 1 step, which moved atoms by up to 0.08 Å.", "HSE06's barrier was sought only for the easiest path. In the semilocal functional, the easiest path takes 1.77 eV, and joining hops into one network in all three directions takes 2.40 eV, by a calculation that rests partly on structures which only the potential relaxed.", "The potential's own barrier has no value, since the vacancy's forms shift against each other by 0.22 eV between supercells of 88 and 264 atoms. Taken as they stand, its energies give 1.58 eV in this supercell.", "The search follows a limited number of forms and hops, and can miss a lower path. Of 7 candidate hops, 5 were followed to a saddle."]}, "run_times": {"this_property": ["HSE06 single point, 11 runs: from 15 s (22 atoms, 8 k-points) to 73 s (87 atoms, 1 k-point, charged cell) on 16 vCPUs (AMD EPYC), summing to 12 min.", "r²SCAN single point, 11 runs: from 5 s (22 atoms, 8 k-points) to 58 s (87 atoms, 1 k-point, charged cell) on 4 vCPUs, summing to 8.0 min.", "The learned potential PET-MAD, relaxations and nudged elastic bands for a vacancy's hops (87 atoms, at least 5 paths, minima and saddles relaxed again with 263 atoms): 11 min on 16 vCPUs (Intel Xeon).", "The learned potential PET-MAD, finite-difference Hessian to precondition DFT's steps, 5 runs (87 atoms): 94 s to 1.8 min each on 4 vCPUs (AMD EPYC), summing to 8.8 min.", "Together these used 7.3 vCPU-hours."]}}